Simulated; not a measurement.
{"material": "amorphous SiO₂/largely crystalline HfO₂ with an oxide layer of 75% La and 25% Li", "family": "dipole layers between amorphous silica and largely crystalline hafnia", "design": {"dopant": "La", "codopant": "Li", "share": 25}, "added_cations_1e14_per_cm2": {"La": 5.44, "Li": 1.81}, "method": "Learned potentials made this structure. NEP89 quenched the two films, and PET-MAD relaxed them, and then, with every mass set to 25 u, melted the middle of the stack at 5000 K, held it at 3200 K for 4.5 ps, cooled it to 1400 K in 9 ps and then to 100 K, and relaxed it. r²SCAN at 500 eV (PAW, Γ point, dipole correction) then relaxed it for up to 12 steps, towards 0.12 eV/Å. Atoms tagged 0 stayed where the potentials put them, and those tagged 2 moved as one body. The undoped stacks' and crystalline oxides' values were calculated beforehand in the DFT code, with the same PAW files. A threshold shift is the vacuum step of a blank, which is the same stack with a layer of HfO₂, less this stack's.", "check_against_measurements": "This method missed its check: for six elements, differences between mean shifts were 0.32 V off, where 0.25 was allowed and predicting no change gives 0.44. That supports a large change's direction, and not its size. The other quantities are unchecked. No measured shift was compared for Li.", "limits": "There is no silicon channel, gate metal or fixed charge, and the layer was put at the interface by hand. The potentials have no explicit long-range electrostatics. PET-MAD's energies favour large dipoles more than r²SCAN's do, so it probably exaggerates differences between layers. The slab's free faces can set its gap. The melt's height is fixed by an assumed volume for each oxide, which the added thickness mostly repeats.", "note": "This is one small glass. Its step scatters from glass to glass by 0.6 to 1.2 V, depending on the layer, so only the mean of many is a prediction. A state's shares are as the DFT code divides it among the atoms, and another division would give other shares.", "zero_of_the_shifts": "The blank only adds HfO₂ to HfO₂, which should shift nothing, yet its vacuum step lies 0.26 ± 0.05 V from that of the stack with no layer, for an unknown cause. So the zero of these shifts is unsure by about that much, and those from the blank were mostly more negative than the measured ones.", "threshold_shift_of_all_cells_V": {"mean": -0.738, "standard_error": 0.068, "cells": 127, "mean_from_the_stack_with_no_layer": -0.471}, "r2SCAN": {"vacuum_step_hafnia_less_silica_eV": 0.036, "slab_gap_eV": 4.001, "highest_filled_state_shares": {"Si": 0.0, "O": 0.94, "Hf": 0.04, "La": 0.01, "Li": 0.01}, "lowest_empty_state_shares": {"Si": 0.35, "O": 0.61, "Hf": 0.0, "La": 0.02, "Li": 0.02}, "threshold_shift_V": -0.657, "largest_force_left_eV_per_angstrom": 0.09, "dopants": {"La": {"effective_coordination_number": 5.34, "oxygen_bond_angstrom": 2.429, "share_of_its_oxygens_on_Si": 0.46, "share_of_its_oxygens_on_Hf": 0.69}, "Li": {"effective_coordination_number": 3.26, "oxygen_bond_angstrom": 1.948, "share_of_its_oxygens_on_Si": 0.43, "share_of_its_oxygens_on_Hf": 0.57}}, "Si_O_Si_bridges": 41, "oxygens_on_one_Si": 14, "O_O_bonds": 0}, "structure_from_the_learned_potentials": {"cell_angstrom": [10.5, 10.5, 29.0], "elements": "Si O O Si Si O O O O Si O O O Si O Si O Si O O O O Si O Si Si Si Si O O Si O O O Si Si Si Si O O O O Si O O O Si O O O O O O O O Si O O O O O O O O O Si O Si O Si O Si O O O Hf O O Hf O Hf Hf Hf O O Hf Hf O Hf O O O Hf O Hf O O O O O Hf Hf O O Hf O Hf O O O O O O Hf Hf O O Hf O O O O O Hf O Hf O O O Hf O Hf O O O Hf Hf O O Hf O O O O La O O La La O Li O La O La O O O O O Li La", "tags": "011110101110101011011100011100110011010010000101001111111101111000100001212211212121211222211211112122212211112111122122121122222212211212112121111111111111111111", "positions_angstrom": [[6.169, 8.598, 8.502], [1.178, 10.483, 11.22], [9.774, 3.199, 9.595], [10.214, 10.014, 10.741], [10.361, 7.966, 12.622], [3.147, 6.063, 6.743], [3.062, 6.145, 11.244], [7.966, 6.501, 6.0], [5.46, 8.45, 9.97], [8.147, 6.253, 11.831], [0.614, 3.495, 14.58], [3.481, 0.656, 8.163], [1.053, 6.116, 15.107], [1.668, 5.991, 7.433], [9.277, 6.76, 12.898], [1.436, 3.488, 6.134], [2.261, 0.072, 13.665], [9.865, 2.792, 13.785], [7.749, 8.847, 8.693], [2.065, 4.295, 16.58], [5.238, 0.7, 10.202], [0.941, 7.534, 11.478], [9.06, 3.06, 6.48], [9.16, 4.525, 7.124], [2.323, 1.757, 8.35], [9.928, 4.059, 10.934], [3.533, 4.981, 12.285], [1.618, 6.391, 10.528], [2.502, 4.258, 5.121], [5.231, 5.897, 5.343], [8.892, 7.951, 9.32], [8.486, 4.797, 11.145], [0.892, 1.212, 8.872], [1.892, 6.64, 8.913], [5.155, 9.713, 11.017], [0.723, 4.657, 15.699], [6.396, 6.218, 6.487], [2.553, 0.079, 12.088], [6.425, 4.864, 7.424], [9.197, 1.808, 7.513], [0.454, 8.424, 14.011], [5.918, 7.503, 7.342], [6.14, 3.351, 6.847], [2.119, 2.193, 6.798], [5.834, 2.175, 7.917], [2.896, 2.808, 9.505], [3.899, 4.96, 5.77], [6.106, 9.682, 12.308], [10.445, 3.09, 5.539], [4.702, 3.563, 6.098], [9.488, 2.102, 17.982], [3.29, 1.492, 11.791], [0.56, 5.165, 10.644], [10.125, 3.098, 12.204], [6.727, 5.974, 12.479], [3.269, 2.907, 11.092], [4.589, 3.929, 11.367], [9.279, 0.707, 10.13], [7.493, 2.953, 5.964], [4.056, 5.328, 13.734], [8.227, 7.326, 10.645], [10.196, 8.871, 9.569], [3.884, 3.361, 18.204], [9.209, 6.753, 8.331], [0.376, 6.528, 6.512], [5.028, 0.92, 8.581], [9.54, 9.286, 12.041], [9.854, 1.72, 8.995], [5.696, 10.062, 8.081], [9.309, 6.097, 6.882], [1.32, 4.409, 7.494], [6.562, 7.094, 16.531], [7.404, 10.02, 22.062], [5.662, 8.69, 20.12], [2.15, 2.284, 23.827], [5.654, 3.656, 22.352], [5.477, 2.953, 15.474], [8.405, 3.245, 14.319], [3.906, 6.239, 23.455], [2.256, 8.751, 20.126], [2.154, 3.654, 22.354], [5.647, 10.002, 18.143], [9.153, 8.906, 22.354], [7.538, 0.247, 18.358], [5.657, 5.094, 23.878], [7.528, 1.804, 19.766], [0.62, 7.602, 19.716], [7.403, 7.494, 21.87], [0.406, 6.241, 23.455], [0.401, 7.493, 21.87], [9.154, 7.535, 23.828], [5.593, 0.873, 19.771], [2.171, 9.935, 17.942], [5.656, 10.344, 23.877], [2.2, 4.793, 18.715], [5.371, 7.59, 15.534], [2.272, 6.211, 20.157], [8.941, 3.434, 20.238], [2.151, 7.534, 23.83], [1.925, 0.974, 19.388], [2.153, 8.905, 22.356], [7.406, 6.24, 23.454], [3.899, 7.493, 21.871], [9.249, 0.848, 20.267], [0.404, 0.991, 23.452], [0.404, 10.018, 22.064], [0.232, 2.082, 19.744], [1.571, 0.794, 16.487], [6.756, 8.054, 17.839], [0.416, 3.952, 18.819], [0.4, 2.242, 21.868], [0.328, 9.108, 18.367], [8.533, 6.08, 18.843], [9.031, 4.231, 18.263], [7.364, 7.402, 19.781], [9.154, 10.344, 23.878], [3.898, 2.242, 21.868], [5.539, 4.542, 18.565], [0.406, 4.77, 22.065], [2.155, 10.343, 23.878], [10.003, 1.227, 14.154], [5.651, 2.285, 23.823], [2.321, 3.384, 20.264], [3.956, 7.366, 19.709], [2.157, 5.092, 23.879], [3.904, 0.991, 23.453], [9.151, 2.285, 23.824], [3.904, 4.769, 22.064], [5.652, 7.535, 23.826], [9.154, 3.656, 22.352], [9.285, 9.766, 15.708], [7.405, 0.992, 23.451], [3.903, 10.018, 22.064], [6.205, 10.337, 16.114], [3.897, 5.944, 18.11], [5.654, 8.906, 22.353], [3.844, 1.949, 19.715], [7.4, 2.245, 21.867], [5.541, 3.384, 20.231], [0.72, 10.27, 14.96], [9.155, 5.094, 23.878], [9.129, 8.378, 20.207], [7.405, 4.771, 22.062], [3.977, 0.722, 17.825], [3.124, 6.904, 15.961], [3.868, 8.641, 18.054], [9.779, 4.808, 16.453], [8.161, 1.316, 16.275], [6.477, 4.656, 14.549], [2.356, 3.833, 12.092], [6.324, 4.596, 11.074], [7.167, 3.262, 18.165], [10.051, 7.536, 16.358], [1.788, 8.778, 16.193], [3.469, 2.282, 15.998], [5.746, 6.103, 19.832], [6.352, 5.523, 16.888], [7.833, 7.151, 15.522], [0.999, 6.508, 18.035], [3.606, 9.488, 11.521], [9.222, 9.949, 19.059], [6.942, 9.104, 14.3]]}, "structure_after_r2SCAN": {"cell_angstrom": [10.5, 10.5, 29.0], "elements": "Si O O Si Si O O O O Si O O O Si O Si O Si O O O O Si O Si Si Si Si O O Si O O O Si Si Si Si O O O O Si O O O Si O O O O O O O O Si O O O O O O O O O Si O Si O Si O Si O O O Hf O O Hf O Hf Hf Hf O O Hf Hf O Hf O O O Hf O Hf O O O O O Hf Hf O O Hf O Hf O O O O O O Hf Hf O O Hf O O O O O Hf O Hf O O O Hf O Hf O O O Hf Hf O O Hf O O O O La O O La La O Li O La O La O O O O O Li La", "tags": "011110101110101011011100011100110011010010000101001111111101111000100001212211212121211222211211112122212211112111122122121122222212211212112121111111111111111111", "positions_angstrom": [[6.169, 8.598, 8.502], [1.154, 10.464, 11.243], [9.769, 3.218, 9.524], [10.194, 10.01, 10.746], [10.356, 7.923, 12.567], [3.147, 6.063, 6.743], [3.055, 6.147, 11.24], [7.966, 6.501, 6.0], [5.439, 8.444, 9.951], [8.14, 6.216, 11.787], [0.673, 3.331, 14.442], [3.481, 0.656, 8.163], [1.106, 5.974, 14.914], [1.668, 5.991, 7.433], [9.28, 6.716, 12.838], [1.436, 3.488, 6.134], [2.324, 0.106, 13.659], [9.904, 2.655, 13.665], [7.749, 8.847, 8.693], [2.136, 4.153, 16.402], [5.235, 0.702, 10.192], [0.915, 7.53, 11.402], [9.06, 3.06, 6.48], [9.16, 4.525, 7.124], [2.323, 1.757, 8.35], [9.936, 4.034, 10.889], [3.535, 4.975, 12.262], [1.617, 6.372, 10.514], [2.502, 4.258, 5.121], [5.231, 5.897, 5.343], [8.891, 7.953, 9.316], [8.495, 4.763, 11.113], [0.892, 1.212, 8.872], [1.892, 6.64, 8.913], [5.142, 9.711, 10.992], [0.795, 4.52, 15.528], [6.396, 6.218, 6.487], [2.549, 0.083, 12.074], [6.425, 4.864, 7.424], [9.197, 1.808, 7.513], [0.518, 8.348, 13.925], [5.918, 7.503, 7.342], [6.14, 3.351, 6.847], [2.119, 2.193, 6.798], [5.834, 2.175, 7.917], [2.891, 2.844, 9.466], [3.899, 4.96, 5.77], [6.121, 9.7, 12.245], [10.445, 3.09, 5.539], [4.702, 3.563, 6.098], [9.529, 1.936, 17.814], [3.262, 1.493, 11.717], [0.57, 5.139, 10.617], [10.152, 3.0, 12.088], [6.705, 5.942, 12.397], [3.252, 2.923, 11.06], [4.581, 3.931, 11.323], [9.276, 0.717, 10.134], [7.493, 2.953, 5.964], [4.076, 5.296, 13.706], [8.205, 7.295, 10.609], [10.182, 8.891, 9.55], [3.948, 3.174, 18.033], [9.209, 6.753, 8.331], [0.376, 6.528, 6.512], [5.028, 0.92, 8.581], [9.506, 9.241, 12.014], [9.854, 1.72, 8.995], [5.696, 10.062, 8.081], [9.309, 6.097, 6.882], [1.32, 4.409, 7.494], [6.623, 6.918, 16.378], [7.471, 9.829, 21.883], [5.735, 8.501, 19.948], [2.217, 2.094, 23.649], [5.721, 3.465, 22.173], [5.472, 2.758, 15.217], [8.449, 3.128, 14.189], [3.973, 6.049, 23.276], [2.316, 8.562, 19.934], [2.221, 3.464, 22.176], [5.701, 9.819, 18.0], [9.22, 8.715, 22.176], [7.588, 0.072, 18.204], [5.724, 4.903, 23.7], [7.584, 1.63, 19.599], [0.668, 7.412, 19.546], [7.47, 7.303, 21.692], [0.473, 6.05, 23.276], [0.468, 7.302, 21.692], [9.221, 7.345, 23.649], [5.645, 0.689, 19.608], [2.235, 9.732, 17.842], [5.723, 10.154, 23.699], [2.264, 4.614, 18.553], [5.43, 7.436, 15.403], [2.336, 6.022, 19.996], [9.005, 3.267, 20.058], [2.218, 7.344, 23.651], [1.993, 0.789, 19.264], [2.22, 8.714, 22.177], [7.473, 6.05, 23.275], [3.966, 7.302, 21.693], [9.309, 0.676, 20.089], [0.471, 0.801, 23.274], [0.471, 9.828, 21.886], [0.294, 1.895, 19.57], [1.571, 0.661, 16.433], [6.82, 7.874, 17.681], [0.487, 3.76, 18.633], [0.467, 2.052, 21.69], [0.367, 8.917, 18.214], [8.648, 5.944, 18.638], [9.104, 4.067, 18.096], [7.436, 7.215, 19.613], [9.221, 10.153, 23.699], [3.964, 2.052, 21.69], [5.595, 4.354, 18.404], [0.473, 4.579, 21.886], [2.222, 10.152, 23.7], [10.034, 1.088, 14.002], [5.718, 2.095, 23.645], [2.39, 3.206, 20.089], [4.027, 7.171, 19.544], [2.224, 4.902, 23.701], [3.971, 0.801, 23.274], [9.218, 2.095, 23.645], [3.971, 4.578, 21.886], [5.719, 7.345, 23.648], [9.221, 3.466, 22.174], [9.326, 9.64, 15.612], [7.472, 0.802, 23.272], [3.97, 9.828, 21.886], [6.228, 10.186, 15.978], [3.969, 5.754, 17.958], [5.72, 8.716, 22.175], [3.9, 1.764, 19.548], [7.466, 2.054, 21.689], [5.621, 3.193, 20.051], [0.729, 10.17, 14.912], [9.222, 4.904, 23.699], [9.187, 8.206, 20.044], [7.472, 4.581, 21.884], [4.015, 0.526, 17.674], [3.175, 6.761, 15.829], [3.934, 8.445, 17.9], [9.861, 4.662, 16.297], [8.163, 1.181, 16.145], [6.508, 4.484, 14.416], [2.352, 3.836, 12.076], [6.299, 4.625, 10.96], [7.231, 3.096, 17.969], [10.099, 7.369, 16.234], [1.856, 8.662, 16.063], [3.465, 2.06, 15.833], [5.83, 5.913, 19.661], [6.403, 5.346, 16.723], [7.893, 6.98, 15.374], [1.09, 6.341, 17.863], [3.593, 9.491, 11.493], [9.269, 9.772, 18.878], [6.963, 8.962, 14.192]]}, "run_times": ["melt and quench of 2 cells with the learned potential PET-MAD, 64 runs (162 atoms): 2,010 to 5,324 s each on 4 vCPUs (AMD EPYC, Intel Xeon).", "r²SCAN relaxation, 127 runs (162 atoms): 122 to 1,111 s each on 16 vCPUs (AMD EPYC, Intel Xeon).", "HSE06 single point, 4 runs (162 atoms): 418 to 564 s each on 16 vCPUs (AMD EPYC)."]}